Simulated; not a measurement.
{"material": "amorphous SiO₂/largely crystalline HfO₂ with an oxide layer of 50% Bi and 50% Ca", "family": "dipole layers between amorphous silica and largely crystalline hafnia", "design": {"dopant": "Ca", "codopant": "Bi", "share": 50}, "added_cations_1e14_per_cm2": {"Bi": 3.63, "Ca": 3.63}, "method": "Learned potentials made this structure. NEP89 quenched the two films, and PET-MAD relaxed them, and then, with every mass set to 25 u, melted the middle of the stack at 5000 K, held it at 3200 K for 4.5 ps, cooled it to 1400 K in 9 ps and then to 100 K, and relaxed it. r²SCAN at 500 eV (PAW, Γ point, dipole correction) then relaxed it for up to 12 steps, towards 0.12 eV/Å. Atoms tagged 0 stayed where the potentials put them, and those tagged 2 moved as one body. The undoped stacks' and crystalline oxides' values were calculated beforehand in the DFT code, with the same PAW files. A threshold shift is the vacuum step of a blank, which is the same stack with a layer of HfO₂, less this stack's.", "check_against_measurements": "This method missed its check: for six elements, differences between mean shifts were 0.32 V off, where 0.25 was allowed and predicting no change gives 0.44. That supports a large change's direction, and not its size. The other quantities are unchecked. No measured shift was compared for Bi. No measured shift was compared for Ca.", "limits": "There is no silicon channel, gate metal or fixed charge, and the layer was put at the interface by hand. The potentials have no explicit long-range electrostatics. PET-MAD's energies favour large dipoles more than r²SCAN's do, so it probably exaggerates differences between layers. The slab's free faces can set its gap. The melt's height is fixed by an assumed volume for each oxide, which the added thickness mostly repeats.", "note": "This is one small glass. Its step scatters from glass to glass by 0.6 to 1.2 V, depending on the layer, so only the mean of many is a prediction. A state's shares are as the DFT code divides it among the atoms, and another division would give other shares.", "zero_of_the_shifts": "The blank only adds HfO₂ to HfO₂, which should shift nothing, yet its vacuum step lies 0.26 ± 0.05 V from that of the stack with no layer, for an unknown cause. So the zero of these shifts is unsure by about that much, and those from the blank were mostly more negative than the measured ones.", "threshold_shift_of_all_cells_V": {"mean": -0.897, "standard_error": 0.081, "cells": 127, "mean_from_the_stack_with_no_layer": -0.626}, "r2SCAN": {"vacuum_step_hafnia_less_silica_eV": -0.93, "slab_gap_eV": 3.16, "highest_filled_state_shares": {"O": 0.79, "Si": 0.02, "Hf": 0.01, "Ca": 0.01, "Bi": 0.18}, "lowest_empty_state_shares": {"O": 0.43, "Si": 0.03, "Hf": 0.01, "Ca": 0.01, "Bi": 0.51}, "threshold_shift_V": -0.086, "largest_force_left_eV_per_angstrom": 0.079, "dopants": {"Bi": {"effective_coordination_number": 3.45, "oxygen_bond_angstrom": 2.145, "share_of_its_oxygens_on_Si": 0.62, "share_of_its_oxygens_on_Hf": 0.31}, "Ca": {"effective_coordination_number": 5.02, "oxygen_bond_angstrom": 2.347, "share_of_its_oxygens_on_Si": 0.42, "share_of_its_oxygens_on_Hf": 0.68}}, "Si_O_Si_bridges": 39, "oxygens_on_one_Si": 18, "O_O_bonds": 0}, "structure_from_the_learned_potentials": {"cell_angstrom": [10.5, 10.5, 29.0], "elements": "O Si O O O Si Si Si Si O O Si O O O O Si O O O O O O Si O Si O O O O O Si O O O O Si O O Si O O Si O Si Si O O O Si Si Si Si O Si Si O Si O O O Si Si O O O O O O O O O O Hf O O O Hf Hf Hf O O O Hf O O O O Hf Hf Hf Hf O Hf Hf O O O O O Hf Hf O O O Hf Hf Hf O O O O O O O Hf O O O O O O O Hf O O Hf Hf Hf O O Hf O O O O Hf O O O O O O Hf Ca O Bi Bi O O O O Ca O Ca O O Bi Ca Bi O O", "tags": "100111011111110000011000110101110111101010111000010100011101000001110001222211122121211111112122112221212221222211121112211212122111221122112212111111111111111111", "positions_angstrom": [[2.01, 10.105, 11.989], [4.524, 10.298, 5.812], [1.972, 4.996, 6.358], [3.478, 0.089, 9.847], [2.512, 4.355, 10.882], [2.775, 3.341, 12.149], [3.104, 3.962, 6.929], [10.002, 6.559, 12.113], [4.564, 7.566, 10.654], [1.11, 8.595, 10.055], [9.284, 4.027, 16.746], [1.746, 8.563, 11.561], [0.96, 8.509, 16.14], [7.486, 5.031, 10.706], [4.598, 0.019, 7.45], [3.506, 0.895, 5.149], [0.924, 6.164, 6.824], [7.426, 4.479, 6.206], [9.435, 8.549, 8.522], [3.249, 7.929, 11.523], [8.813, 0.232, 9.798], [1.912, 10.171, 6.754], [0.801, 6.593, 8.393], [9.848, 1.529, 6.157], [8.67, 6.904, 12.916], [1.724, 2.966, 19.04], [3.828, 8.836, 5.588], [9.561, 3.119, 13.874], [4.62, 3.964, 6.262], [4.678, 10.253, 12.303], [4.125, 6.332, 9.772], [0.024, 7.645, 9.34], [3.237, 8.404, 8.107], [3.384, 1.933, 11.668], [10.379, 4.999, 12.141], [7.216, 9.343, 13.326], [3.436, 0.332, 11.5], [7.57, 10.186, 7.406], [7.093, 1.241, 14.533], [2.565, 8.672, 6.632], [7.884, 0.944, 12.04], [9.697, 3.078, 6.563], [10.323, 3.41, 12.49], [5.758, 7.093, 11.674], [7.92, 0.29, 13.535], [2.15, 1.126, 6.032], [9.974, 0.565, 7.47], [9.91, 5.659, 6.44], [6.497, 2.114, 6.793], [3.753, 4.778, 9.919], [7.138, 0.727, 6.222], [8.529, 1.583, 10.731], [8.919, 4.444, 6.911], [8.658, 4.427, 8.53], [4.135, 9.626, 8.735], [7.369, 4.052, 9.437], [5.202, 8.728, 9.67], [2.332, 7.77, 15.63], [6.092, 4.233, 8.408], [0.755, 7.607, 12.436], [2.488, 2.455, 6.928], [8.942, 10.105, 8.288], [6.124, 3.7, 6.864], [1.508, 7.546, 6.15], [8.492, 1.073, 5.377], [9.422, 10.496, 14.078], [7.483, 2.486, 9.885], [9.628, 6.985, 10.527], [3.309, 4.565, 8.394], [6.03, 0.002, 5.276], [0.724, 1.404, 5.3], [4.989, 4.089, 10.739], [3.45, 2.866, 22.033], [5.2, 3.983, 22.314], [10.454, 5.393, 21.832], [5.194, 5.354, 23.783], [5.443, 9.839, 15.796], [6.939, 0.356, 19.753], [6.825, 5.712, 19.579], [6.953, 1.4, 23.424], [6.951, 0.143, 21.842], [8.782, 1.538, 19.84], [1.699, 0.104, 23.796], [8.617, 3.048, 18.317], [6.948, 8.117, 22.025], [5.237, 9.523, 20.219], [2.907, 7.252, 17.127], [4.987, 1.462, 19.671], [10.091, 10.126, 15.914], [3.538, 0.052, 19.771], [1.513, 8.316, 18.333], [5.21, 2.999, 18.424], [3.439, 5.394, 21.832], [10.33, 5.893, 19.799], [8.704, 3.982, 22.317], [8.697, 5.356, 23.784], [1.957, 1.545, 19.841], [6.95, 1.815, 18.243], [8.706, 0.104, 23.794], [5.201, 0.104, 23.797], [5.198, 9.234, 22.324], [6.676, 0.771, 16.401], [3.447, 0.142, 21.84], [1.343, 2.954, 12.764], [10.453, 2.867, 22.035], [3.444, 6.645, 23.418], [1.701, 3.984, 22.321], [0.006, 0.551, 19.745], [10.452, 0.144, 21.836], [10.447, 8.118, 22.028], [5.204, 2.547, 23.843], [1.693, 7.797, 23.847], [1.618, 6.894, 19.757], [5.28, 4.197, 20.156], [6.034, 7.009, 15.338], [3.452, 1.397, 23.424], [7.398, 6.869, 17.792], [8.58, 6.893, 20.042], [10.394, 9.796, 18.162], [1.703, 2.546, 23.851], [5.198, 7.794, 23.846], [10.27, 7.121, 18.139], [8.899, 4.309, 19.905], [6.946, 6.647, 23.413], [6.818, 4.256, 18.112], [6.943, 5.393, 21.828], [8.635, 8.341, 18.454], [8.699, 9.235, 22.32], [10.453, 1.396, 23.424], [1.409, 4.207, 20.059], [3.691, 4.083, 13.287], [10.388, 2.761, 15.666], [6.955, 2.868, 22.03], [8.694, 7.797, 23.844], [0.312, 2.483, 18.339], [1.641, 9.52, 20.159], [1.696, 9.235, 22.321], [3.446, 8.118, 22.034], [3.109, 3.414, 18.29], [3.12, 9.775, 17.995], [1.697, 5.355, 23.794], [8.702, 2.547, 23.85], [8.677, 9.558, 20.172], [10.447, 6.649, 23.417], [3.263, 0.478, 15.998], [9.748, 2.545, 11.207], [5.15, 8.71, 13.931], [8.034, 6.669, 15.69], [5.262, 6.782, 19.294], [1.527, 3.816, 15.629], [3.129, 8.978, 14.937], [8.922, 1.259, 16.603], [7.708, 8.33, 11.427], [1.029, 1.022, 15.804], [3.427, 5.629, 19.621], [5.015, 1.957, 16.626], [2.331, 6.463, 14.678], [3.298, 4.731, 15.309], [5.279, 8.092, 17.444], [6.112, 4.985, 12.249], [7.01, 9.751, 18.082], [8.648, 8.659, 16.305]]}, "structure_after_r2SCAN": {"cell_angstrom": [10.5, 10.5, 29.0], "elements": "O Si O O O Si Si Si Si O O Si O O O O Si O O O O O O Si O Si O O O O O Si O O O O Si O O Si O O Si O Si Si O O O Si Si Si Si O Si Si O Si O O O Si Si O O O O O O O O O O Hf O O O Hf Hf Hf O O O Hf O O O O Hf Hf Hf Hf O Hf Hf O O O O O Hf Hf O O O Hf Hf Hf O O O O O O O Hf O O O O O O O Hf O O Hf Hf Hf O O Hf O O O O Hf O O O O O O Hf Ca O Bi Bi O O O O Ca O Ca O O Bi Ca Bi O O", "tags": "100111011111110000011000110101110111101010111000010100011101000001110001222211122121211111112122112221212221222211121112211212122111221122112212111111111111111111", "positions_angstrom": [[1.883, 10.164, 11.927], [4.524, 10.298, 5.812], [1.972, 4.996, 6.358], [3.431, 0.098, 9.815], [2.346, 4.457, 10.858], [2.564, 3.419, 12.115], [3.104, 3.962, 6.929], [9.895, 6.615, 12.09], [4.488, 7.591, 10.667], [1.093, 8.588, 10.023], [8.889, 4.24, 16.679], [1.671, 8.606, 11.542], [0.556, 8.673, 16.06], [7.426, 4.947, 10.739], [4.598, 0.019, 7.45], [3.506, 0.895, 5.149], [0.924, 6.164, 6.824], [7.426, 4.479, 6.206], [9.435, 8.549, 8.522], [3.196, 8.008, 11.553], [8.799, 0.219, 9.797], [1.912, 10.171, 6.754], [0.801, 6.593, 8.393], [9.848, 1.529, 6.157], [8.566, 7.007, 12.872], [1.279, 3.185, 18.956], [3.828, 8.836, 5.588], [9.298, 3.215, 13.832], [4.62, 3.964, 6.262], [4.512, 10.456, 12.332], [3.989, 6.385, 9.784], [0.001, 7.634, 9.333], [3.237, 8.404, 8.107], [3.144, 2.034, 11.54], [10.235, 5.046, 12.135], [6.929, 9.364, 13.333], [3.289, 0.433, 11.444], [7.57, 10.186, 7.406], [6.743, 1.335, 14.398], [2.565, 8.672, 6.632], [7.629, 0.877, 11.92], [9.697, 3.078, 6.563], [10.126, 3.463, 12.481], [5.682, 7.102, 11.666], [7.59, 0.34, 13.464], [2.15, 1.126, 6.032], [9.974, 0.565, 7.47], [9.91, 5.659, 6.44], [6.497, 2.114, 6.793], [3.633, 4.828, 9.934], [7.138, 0.727, 6.222], [8.404, 1.556, 10.699], [8.919, 4.444, 6.911], [8.658, 4.427, 8.53], [4.135, 9.626, 8.735], [7.362, 4.03, 9.422], [5.177, 8.745, 9.7], [1.932, 7.907, 15.585], [6.092, 4.233, 8.408], [0.666, 7.651, 12.395], [2.488, 2.455, 6.928], [8.942, 10.105, 8.288], [6.124, 3.7, 6.864], [1.508, 7.546, 6.15], [8.492, 1.073, 5.377], [9.1, 10.606, 14.003], [7.416, 2.442, 9.78], [9.566, 6.991, 10.492], [3.309, 4.565, 8.394], [6.03, 0.002, 5.276], [0.724, 1.404, 5.3], [4.851, 4.143, 10.767], [2.976, 3.13, 21.932], [4.726, 4.246, 22.214], [9.979, 5.657, 21.732], [4.719, 5.617, 23.683], [5.064, 10.023, 15.699], [6.468, 0.597, 19.651], [6.365, 5.934, 19.492], [6.478, 1.664, 23.323], [6.476, 0.407, 21.741], [8.326, 1.778, 19.738], [1.225, 0.367, 23.695], [8.151, 3.286, 18.233], [6.473, 8.381, 21.924], [4.771, 9.771, 20.118], [2.478, 7.426, 17.101], [4.52, 1.696, 19.536], [9.696, 10.29, 15.861], [3.077, 0.292, 19.676], [1.068, 8.534, 18.262], [4.762, 3.224, 18.29], [2.964, 5.657, 21.732], [9.862, 6.13, 19.707], [8.229, 4.245, 22.217], [8.222, 5.62, 23.684], [1.504, 1.788, 19.787], [6.499, 2.043, 18.138], [8.231, 0.368, 23.693], [4.726, 0.368, 23.697], [4.723, 9.498, 22.224], [6.279, 0.973, 16.291], [2.973, 0.406, 21.74], [1.144, 3.001, 12.749], [9.978, 3.13, 21.934], [2.969, 6.908, 23.317], [1.226, 4.248, 22.22], [-0.451, 0.79, 19.652], [9.978, 0.408, 21.736], [9.972, 8.382, 21.927], [4.73, 2.81, 23.743], [1.218, 8.061, 23.747], [1.153, 7.131, 19.691], [4.829, 4.427, 20.035], [5.626, 7.118, 15.29], [2.977, 1.661, 23.323], [6.949, 7.094, 17.724], [8.127, 7.139, 19.968], [9.941, 10.002, 18.084], [1.229, 2.81, 23.75], [4.724, 8.058, 23.745], [9.813, 7.346, 18.053], [8.42, 4.552, 19.816], [6.471, 6.911, 23.313], [6.372, 4.486, 17.996], [6.469, 5.656, 21.728], [8.181, 8.578, 18.387], [8.224, 9.498, 22.22], [9.978, 1.659, 23.324], [0.94, 4.441, 19.944], [3.455, 4.144, 13.284], [10.031, 2.93, 15.672], [6.48, 3.131, 21.93], [8.219, 8.06, 23.744], [-0.125, 2.688, 18.243], [1.175, 9.765, 20.058], [1.222, 9.498, 22.22], [2.971, 8.381, 21.933], [2.659, 3.616, 18.193], [2.676, 9.991, 17.904], [1.223, 5.618, 23.694], [8.227, 2.811, 23.75], [8.208, 9.808, 20.08], [9.972, 6.912, 23.317], [2.865, 0.645, 15.875], [9.568, 2.546, 11.233], [4.817, 8.831, 13.88], [7.636, 6.845, 15.663], [4.812, 7.012, 19.221], [1.189, 3.946, 15.575], [2.771, 9.084, 14.894], [8.501, 1.44, 16.513], [7.591, 8.429, 11.44], [0.635, 1.174, 15.786], [2.969, 5.862, 19.506], [4.609, 2.172, 16.479], [1.924, 6.579, 14.663], [2.952, 4.867, 15.261], [4.836, 8.305, 17.373], [6.016, 5.011, 12.244], [6.558, 9.98, 17.99], [8.206, 8.865, 16.237]]}, "run_times": ["melt and quench of 2 cells with the learned potential PET-MAD, 64 runs (162 atoms): 3,067 to 6,773 s each on 4 vCPUs (AMD EPYC, Intel Xeon).", "r²SCAN relaxation, 128 runs (162 atoms): 112 to 903 s each on 16 vCPUs (AMD EPYC, Intel Xeon).", "HSE06 single point, 4 runs (162 atoms): 463 to 796 s each on 16 vCPUs (AMD EPYC)."]}